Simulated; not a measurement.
{"series": "Guests making the same hops into vacancies of amorphous Ti₃₈B₂₅N₃₇, in which only the guest changes", "guest": "Ru", "host": "amorphous Ti₃₈B₂₅N₃₇", "what": "One Ru atom on a site of Ti, hopping into a vacancy of that site's element beside it. A real glass needn't diffuse by vacancies, which can close up, above all when it's warm.", "method": "Plane-wave PAW DFT in our DFT code, in neutral cells at the host's own lattice, with a Gaussian smearing of 0.1 eV and no vibrational terms. r²SCAN relaxed the atoms to about 0.025 eV/Å, and ran climbing-image elastic bands to 0.06, at the one k-point (¼, ¼, ¼) and without the program's default test that a top has only one unstable direction. Its energies are single points with a search for lower electronic states, on a shifted 2×2×2 mesh, with a smooth cutoff centred on 510 eV, and are extrapolated to no smearing. PBEsol and RPBE have the same structures, scaled to the host's volume in that functional, with no relaxation or search of their own, so a very low barrier can come out negative. They start from r²SCAN's state, or for a foreign guest from V to Ni afresh, with a moment on it.", "search": "The learned potential PET-MAD-S 1.6 tried 24 random vacancies, each with up to three of its nearest like atoms. 24 stayed open at both ends of a hop with a barrier, and each took its easiest such hop. r²SCAN ran 12 of them for the host's own atom, and these are among those that it confirmed. So they aren't a fair sample of all its sites, and probably favour that atom over a guest. A guest starts from that atom's band. The potential also relaxed three bowed paths for it, and r²SCAN ran the lowest that went another way, if that was about as low. Other neighbours' hops, and the vacancy's way back round the guest, weren't tried.", "definitions": "The substitution energy is that of exchanging a host atom for the guest, with both elements as reservoirs. It and the binding count from any lower state to which the host relaxed once its atom was put back (host_settled_by_eV). A vacancy's formation energy is against its own element too. The binding is positive where the guest makes the vacancy cheaper to form. The barrier is the path's top over its start. The activation over the host's own atom is the guest's barrier, less that atom's on the same hop and less the binding. An element's reference is its crystal, relaxed in each functional: hexagonal close-packed Ru; hexagonal close-packed Ti. A rate is (kT/h) exp(−barrier/kT), with that prefactor assumed, for a guest that is already at the start. It ignores the hop back, and so is no rate of diffusion. Neighbours lie within 0.45 Å of the sum of the two covalent radii. Charges and volumes are Bader's, and are null where the program warned of unstable basins at or beside the guest, and for Be, whose charges proved erratic. Moments are Hirshfeld's, and in a host that is otherwise no magnet a small one on the cell alone may be an artefact. atoms_near lists those within 3.6 Å of the guest, by their x, y and z from it in Å. band is at the one k-point, and gives each image's distance of the guest from its start in Å, and its energy in eV. Of the other bands, an unfinished one was usually stopped as too high, so its top is no saddle, and one to no well ends under 0.05 eV below its top. band's_warnings are the program's own codes. estimated_change_at_a_relaxed_volume_eV comes from the pressures and the bulk modulus, and isn't included in any value.", "lab_check": "This sort of host hasn't been checked. In metallic glasses, changes between guests in the main method's mean activation over the host's own atom missed those in measured activation energies of diffusion by 105% of their size.", "known_errors": "Sites differ, and one guest's barriers in one host scatter by a median 60% of their mean. A missed path leaves a barrier too high. Twice as many bowed paths from another seed moved 48 barriers by a mean of 0.000 eV (0.0% of their mean size). Going from the one k-point to the mesh moved 1309 barriers of voids and vacancies by a mean of 0.05 eV (5% of their mean size), and a 3×3×3 mesh then moved 16 voids' barriers by a mean of 0.02 eV (1% of their mean size). VASP's r²SCAN, on the same structures, differed from 23 barriers by a mean of 0.005 eV (0.5% of their mean size). The test of a top's order left 13 voids' barriers unchanged, 12 of them in metallic glasses. Three more, in trial cells of nitrides, gave no comparison, as the repeat found a lower start. No larger cell was tried.", "the_host": {"cells": "3 periodic cells with no surface, chosen from four or five for a low energy and no strong Bragg peak, though so small a cell can be partly ordered or demixed. Learned potentials quenched them from the melt (NEP89, under 1 GPa, at about 7 and 8 K/ps; PET-MAD-S 1.6 at about 300 K/ps), with springs to keep hot anions from pairing. The learned PET-MAD-S 1.6 annealed each briefly and kept whichever of 400 or more local disturbances, swaps of unlike atoms among them, lowered it, and r²SCAN relaxed it to about zero stress. Such a glass can still settle further, and a deposited film can be more porous, less pure or crystalline.", "atoms_in_a_cell": {"B": 30, "N": 45, "Ti": 45}, "in_r²SCAN_without_spin": {"density_g_cm3": 4.27, "one_cell's_rough_bulk_modulus_GPa": 180, "states_at_the_Fermi_level_per_eV_and_atom": 0.31, "mean_Bader_charges_e": {"B": 0.27, "N": -1.88, "Ti": 1.7}}}, "over_the_hops": {"on_Ti_sites": {"substitution_energy_eV": {"count": 4, "mean": {"r²SCAN": 2.66, "PBEsol": 2.71, "RPBE": 2.48}, "r²SCAN's_range": [2.34, 2.95], "r²SCAN's_standard_error": 0.16, "methods'_agreement_beyond_0.05_eV": {"on_each_member's_sign": {"agree": 4, "disagree": 0}, "on_each_pair's_order": {"agree": 5, "disagree": 0, "too_close_to_tell": 1}}}, "binding_to_the_vacancy_eV": {"count": 3, "mean": {"r²SCAN": -0.11, "PBEsol": -0.13, "RPBE": -0.09}, "r²SCAN's_range": [-0.26, 0.05], "r²SCAN's_standard_error": 0.09, "methods'_agreement_beyond_0.05_eV": {"on_each_member's_sign": {"agree": 2, "disagree": 0, "too_close_to_tell": 1}, "on_each_pair's_order": {"agree": 3, "disagree": 0}}}, "barrier_eV": {"count": 4, "mean": {"r²SCAN": 2.04, "PBEsol": 2.07, "RPBE": 1.93}, "r²SCAN's_range": [1.74, 2.34], "r²SCAN's_standard_error": 0.14, "methods'_agreement_beyond_0.05_eV": {"on_each_member's_sign": {"agree": 4, "disagree": 0}, "on_each_pair's_order": {"agree": 4, "disagree": 1, "too_close_to_tell": 1}}}, "activation_over_the_host's_own_atom_eV": {"count": 3, "mean": {"r²SCAN": 0.8, "PBEsol": 0.76, "RPBE": 0.78}, "r²SCAN's_range": [0.22, 1.3], "r²SCAN's_standard_error": 0.31, "methods'_agreement_beyond_0.05_eV": {"on_each_member's_sign": {"agree": 3, "disagree": 0}, "on_each_pair's_order": {"agree": 3, "disagree": 0}}}}}, "hops": [{"hop": 1, "cell": 1, "between_sites_of": "Ti", "barrier_eV": {"r²SCAN": 1.86, "PBEsol": 1.97, "RPBE": 1.71}, "end_over_start_eV": {"r²SCAN": 1.04, "PBEsol": 0.98, "RPBE": 1.03}, "substitution_energy_eV": {"r²SCAN": 2.34, "PBEsol": 2.28, "RPBE": 2.11}, "binding_to_the_vacancy_eV": {"r²SCAN": 0.05, "PBEsol": -0.01, "RPBE": 0.01}, "activation_over_the_host's_own_atom_eV": {"r²SCAN": 0.22, "PBEsol": 0.41, "RPBE": 0.19}, "barrier_of_the_host's_own_atom_eV": {"r²SCAN": 1.59, "PBEsol": 1.57, "RPBE": 1.51}, "vacancy's_formation_energy_with_no_guest_eV": {"PBEsol": 3.95, "RPBE": 3.15}, "log10_of_the_hop's_rate_per_s": {"100 °C": {"r²SCAN": -12.3, "PBEsol": -13.7, "RPBE": -10.2, "spread": 3.5}, "400 °C": {"r²SCAN": -0.8, "PBEsol": -1.6, "RPBE": 0.4, "spread": 2.0}}, "in_r²SCAN": {"with_no_vacancy": {"distance_from_the_site_Å": 0.3, "neighbours": {"B": {"count": 2, "shortest_Å": 2.16, "mean_Å": 2.23}, "N": {"count": 3, "shortest_Å": 2.03, "mean_Å": 2.09}, "Ti": {"count": 8, "shortest_Å": 2.65, "mean_Å": 2.89}}, "charge_e": 0.01, "volume_Å³": 16.2, "moment_μB": 0.0}, "at_the_start": {"neighbours": {"B": {"count": 2, "shortest_Å": 2.12, "mean_Å": 2.21}, "N": {"count": 3, "shortest_Å": 2.03, "mean_Å": 2.13}, "Ti": {"count": 7, "shortest_Å": 2.64, "mean_Å": 2.9}}, "charge_e": 0.05, "volume_Å³": 16.8, "moment_μB": 0.0}, "at_the_top": {"neighbours": {"B": {"count": 2, "shortest_Å": 2.05, "mean_Å": 2.11}, "N": {"count": 3, "shortest_Å": 2.1, "mean_Å": 2.18}, "Ti": {"count": 6, "shortest_Å": 2.54, "mean_Å": 3.05}}, "charge_e": 0.26, "volume_Å³": 17.2, "moment_μB": 0.3, "cell's_moment_μB": 0.7, "moment's_size_in_each_method_μB": {"r²SCAN": 0.3, "PBEsol": 0.0, "RPBE": 0.0}}, "moving_most_across_the_top": "the guest", "at_the_end": {"neighbours": {"B": {"count": 2, "shortest_Å": 2.15, "mean_Å": 2.34}, "N": {"count": 5, "shortest_Å": 2.11, "mean_Å": 2.19}, "Ti": {"count": 8, "shortest_Å": 2.64, "mean_Å": 2.99}}, "charge_e": 0.72, "volume_Å³": 13.8, "moment_μB": 0.0}, "jump_Å": 2.57, "neighbours_left_behind": 7, "other_atoms_that_moved_over_1_Å": [], "band": [[0.0, 0.0], [0.3, 0.27], [0.3, 0.27], [0.1, 0.15], [0.7, 1.37], [1.4, 1.91], [2.0, 1.8], [2.6, 1.1]], "moved_with_spin": false, "rise_in_the_cell's_pressure_from_start_to_top_GPa": 1.16, "estimated_change_at_a_relaxed_volume_eV": {"barrier": -0.02}}}, {"hop": 2, "cell": 2, "between_sites_of": "Ti", "doubts": ["Some of these results are doubtful; see the notes after them."], "barrier_eV": {"r²SCAN": 2.21, "PBEsol": 2.33, "RPBE": 2.27}, "end_over_start_eV": {"r²SCAN": -0.21, "PBEsol": 0.06, "RPBE": -0.23}, "substitution_energy_eV": {"r²SCAN": 2.93, "PBEsol": 3.08, "RPBE": 2.73}, "binding_to_the_vacancy_eV": {"r²SCAN": -0.26, "PBEsol": -0.23, "RPBE": -0.18}, "activation_over_the_host's_own_atom_eV": {"r²SCAN": 0.88, "PBEsol": 0.77, "RPBE": 0.93}, "barrier_of_the_host's_own_atom_eV": {"r²SCAN": 1.58, "PBEsol": 1.79, "RPBE": 1.52}, "vacancy's_formation_energy_with_no_guest_eV": {"r²SCAN": 2.52, "PBEsol": 2.88, "RPBE": 2.03}, "log10_of_the_hop's_rate_per_s": {"100 °C": {"r²SCAN": -16.9, "PBEsol": -18.6, "RPBE": -17.8, "spread": 1.7}, "400 °C": {"r²SCAN": -3.4, "PBEsol": -4.3, "RPBE": -3.9, "spread": 0.9}}, "in_r²SCAN": {"with_no_vacancy": {"distance_from_the_site_Å": 0.4, "neighbours": {"B": {"count": 4, "shortest_Å": 2.08, "mean_Å": 2.18}, "N": {"count": 4, "shortest_Å": 2.16, "mean_Å": 2.32}, "Ti": {"count": 5, "shortest_Å": 3.02, "mean_Å": 3.2}}, "charge_e": 0.38, "volume_Å³": 15.7, "moment_μB": 0.0}, "at_the_start": {"neighbours": {"B": {"count": 4, "shortest_Å": 2.04, "mean_Å": 2.16}, "N": {"count": 3, "shortest_Å": 2.15, "mean_Å": 2.22}, "Ti": {"count": 4, "shortest_Å": 3.02, "mean_Å": 3.17}}, "charge_e": 0.43, "volume_Å³": 16.3, "moment_μB": 0.0}, "at_the_top": {"neighbours": {"B": {"count": 2, "shortest_Å": 2.3, "mean_Å": 2.4}, "N": {"count": 3, "shortest_Å": 1.93, "mean_Å": 2.07}, "Ti": {"count": 4, "shortest_Å": 2.87, "mean_Å": 3.29}}, "charge_e": 0.72, "volume_Å³": 18.5, "moment_μB": 1.3, "cell's_moment_μB": 1.1, "moment's_size_in_each_method_μB": {"r²SCAN": 1.3, "PBEsol": 0.0, "RPBE": 0.7}}, "moving_most_across_the_top": "the guest", "at_the_end": {"neighbours": {"B": {"count": 1, "shortest_Å": 2.09, "mean_Å": 2.09}, "N": {"count": 2, "shortest_Å": 2.01, "mean_Å": 2.02}, "Ti": {"count": 5, "shortest_Å": 2.37, "mean_Å": 2.81}}, "charge_e": 0.09, "volume_Å³": 18.9, "moment_μB": 0.0}, "jump_Å": 3.57, "neighbours_left_behind": 11, "other_atoms_that_moved_over_1_Å": [], "band": [[0.0, 0.0], [0.5, 0.64], [1.2, 1.81], [1.9, 2.31], [2.7, 1.58], [3.3, 0.19], [3.6, -0.19]], "moved_with_spin": false, "rise_in_the_cell's_pressure_from_start_to_top_GPa": -0.14, "estimated_change_at_a_relaxed_volume_eV": {"barrier": 0.01}}, "notes_on_the_results": {"doubts": ["The single points' electronic states put r²SCAN's barrier about 0.1 eV lower than those in which the atoms were moved.", "At the end, the guest lies over 1 Å from its place in the hop of the host's own atom."]}}, {"hop": 3, "cell": 2, "between_sites_of": "Ti", "barrier_eV": {"r²SCAN": 1.74, "PBEsol": 1.47, "RPBE": 1.68}, "end_over_start_eV": {"r²SCAN": -0.49, "PBEsol": -0.66, "RPBE": -0.55}, "substitution_energy_eV": {"r²SCAN": 2.95, "PBEsol": 3.06, "RPBE": 2.77}, "binding_to_the_vacancy_eV": {"r²SCAN": -0.13, "PBEsol": -0.14, "RPBE": -0.11}, "activation_over_the_host's_own_atom_eV": {"r²SCAN": 1.3, "PBEsol": 1.11, "RPBE": 1.21}, "barrier_of_the_host's_own_atom_eV": {"r²SCAN": 0.56, "PBEsol": 0.5, "RPBE": 0.58}, "vacancy's_formation_energy_with_no_guest_eV": {"r²SCAN": 2.94, "PBEsol": 3.47, "RPBE": 2.65}, "log10_of_the_hop's_rate_per_s": {"100 °C": {"r²SCAN": -10.6, "PBEsol": -6.9, "RPBE": -9.8, "spread": 3.7}, "400 °C": {"r²SCAN": 0.1, "PBEsol": 2.2, "RPBE": 0.6, "spread": 2.1}}, "in_r²SCAN": {"with_no_vacancy": {"distance_from_the_site_Å": 0.1, "neighbours": {"B": {"count": 2, "shortest_Å": 2.08, "mean_Å": 2.13}, "N": {"count": 4, "shortest_Å": 2.1, "mean_Å": 2.15}, "Ti": {"count": 7, "shortest_Å": 2.75, "mean_Å": 2.98}}, "charge_e": 0.39, "volume_Å³": 14.2, "moment_μB": 0.0}, "at_the_start": {"neighbours": {"B": {"count": 2, "shortest_Å": 2.08, "mean_Å": 2.1}, "N": {"count": 5, "shortest_Å": 2.1, "mean_Å": 2.22}, "Ti": {"count": 6, "shortest_Å": 2.63, "mean_Å": 3.0}}, "charge_e": 0.56, "volume_Å³": 14.0, "moment_μB": 0.0}, "at_the_top": {"neighbours": {"B": {"count": 2, "shortest_Å": 2.35, "mean_Å": 2.43}, "N": {"count": 5, "shortest_Å": 1.97, "mean_Å": 2.19}, "Ti": {"count": 2, "shortest_Å": 2.66, "mean_Å": 2.66}}, "charge_e": 0.85, "volume_Å³": 14.6, "moment_μB": 0.3, "cell's_moment_μB": 0.9, "moment's_size_in_each_method_μB": {"r²SCAN": 0.3, "PBEsol": 0.0, "RPBE": 0.0}, "atoms_near": "N -1.58 -0.76 0.92; N 0.21 0.55 -2.03; N 1.04 0.75 1.79; N 2.23 -0.53 -0.16; B -1.84 0.57 1.35; N 0.28 -2.13 -0.99; B 2.26 0.23 1.08; Ti -2.53 0.10 -0.81; Ti 1.57 -0.81 -1.99; B -0.13 2.98 0.46; N 0.80 2.86 -0.67; B 1.10 -3.18 -0.36; N -1.83 1.25 2.60; N -2.41 2.13 -1.27; Ti 2.19 2.58 0.99; Ti 1.65 2.09 -2.32"}, "moving_most_across_the_top": "the guest", "at_the_end": {"neighbours": {"B": {"count": 4, "shortest_Å": 2.09, "mean_Å": 2.17}, "N": {"count": 4, "shortest_Å": 2.08, "mean_Å": 2.2}, "Ti": {"count": 6, "shortest_Å": 2.92, "mean_Å": 3.03}}, "charge_e": 0.49, "volume_Å³": 13.9, "moment_μB": 0.0}, "jump_Å": 3.3, "neighbours_left_behind": 11, "other_atoms_that_moved_over_1_Å": [], "band": [[0.0, 0.0], [0.3, 0.19], [1.1, 1.82], [1.8, 1.65], [2.1, 1.24], [2.1, 1.51], [3.0, 1.11], [3.3, -0.35]], "moved_with_spin": false, "rise_in_the_cell's_pressure_from_start_to_top_GPa": -0.84, "estimated_change_at_a_relaxed_volume_eV": {"barrier": -0.02}}}, {"hop": 4, "cell": 3, "between_sites_of": "Ti", "no_binding": "Beside the vacancy the guest led to an arrangement that is lower for the host's own atom too, and that gain would count as binding.", "doubts": ["Some of these results are doubtful; see the notes after them."], "barrier_eV": {"r²SCAN": 2.34, "PBEsol": 2.51, "RPBE": 2.07}, "substitution_energy_eV": {"r²SCAN": 2.44, "PBEsol": 2.42, "RPBE": 2.3}, "barrier_of_the_host's_own_atom_eV": {"r²SCAN": 1.06, "PBEsol": 1.11, "RPBE": 1.04}, "vacancy's_formation_energy_with_no_guest_eV": {"PBEsol": 3.96, "RPBE": 3.14}, "log10_of_the_hop's_rate_per_s": {"100 °C": {"r²SCAN": -18.7, "PBEsol": -21.0, "RPBE": -15.0, "spread": 6.0}, "400 °C": {"r²SCAN": -4.4, "PBEsol": -5.7, "RPBE": -2.3, "spread": 3.4}}, "in_r²SCAN": {"with_no_vacancy": {"distance_from_the_site_Å": 0.1, "neighbours": {"B": {"count": 3, "shortest_Å": 2.24, "mean_Å": 2.34}, "N": {"count": 4, "shortest_Å": 2.02, "mean_Å": 2.16}, "Ti": {"count": 6, "shortest_Å": 2.56, "mean_Å": 2.86}}, "charge_e": 0.28, "volume_Å³": 14.8, "moment_μB": 0.0}, "at_the_start": {"neighbours": {"B": {"count": 3, "shortest_Å": 2.09, "mean_Å": 2.3}, "N": {"count": 4, "shortest_Å": 2.05, "mean_Å": 2.18}, "Ti": {"count": 7, "shortest_Å": 2.56, "mean_Å": 3.01}}, "charge_e": 0.25, "volume_Å³": 14.9, "moment_μB": 0.0}, "at_the_top": {"neighbours": {"B": {"count": 1, "shortest_Å": 1.99, "mean_Å": 1.99}, "N": {"count": 3, "shortest_Å": 2.1, "mean_Å": 2.12}, "Ti": {"count": 6, "shortest_Å": 2.31, "mean_Å": 2.98}}, "charge_e": 0.18, "volume_Å³": 16.6, "moment_μB": 0.0}, "moving_most_across_the_top": "the guest", "jump_Å": 3.37, "neighbours_left_behind": 10, "other_atoms_that_moved_over_1_Å": ["N 1.8", "Ti 1.3", "N 1.0"], "band": [[0.0, 0.0], [0.3, 0.17], [0.6, 0.7], [1.8, 2.29], [2.2, 1.87], [3.4, 0.94], [3.1, 1.42], [2.6, 2.1], [2.5, 2.06], [3.2, 1.54], [3.4, 1.15]], "band's_warnings": ["neb_end_point"], "other_bands'_tops_eV": ["2.74"], "moved_with_spin": false, "rise_in_the_cell's_pressure_from_start_to_top_GPa": 0.97, "estimated_change_at_a_relaxed_volume_eV": {"barrier": -0.05}}, "notes_on_the_results": {"doubts": ["At the start, a host atom lies over 1 Å from its place in the hop of the host's own atom."]}}], "run_times": ["r²SCAN relaxations and elastic bands in our DFT code, for a hop into a vacancy, 8 runs (119 atoms): 24 to 156 s each on one H200.", "searches for lower electronic states, and single points in r²SCAN, PBEsol and RPBE, in our DFT code, 14 runs (119 to 120 atoms): 26 to 92 s each on one H200.", "a search for paths on the learned potential PET-MAD-S 1.6, 4 runs (119 atoms): 767 to 938 s each on 4 vCPUs (AMD EPYC).", "r²SCAN relaxations in our DFT code, of a guest on the host's site, 4 runs (120 atoms): 144 to 284 s each on 8 vCPUs (AMD EPYC, Intel Xeon).", "r²SCAN relaxation of an element's crystal in our DFT code, 2 runs (2 atoms): 12 s each on 8 vCPUs (AMD EPYC).", "PBEsol relaxation of an element's crystal in our DFT code, 2 runs (2 atoms): 8 to 9 s each on 8 vCPUs (AMD EPYC).", "RPBE relaxation of an element's crystal in our DFT code, 2 runs (2 atoms): 8 s each on 8 vCPUs (AMD EPYC).", "searches for lower electronic states, and single points in r²SCAN, PBEsol and RPBE, in our DFT code (120 atoms): 36 s on one H100."]}